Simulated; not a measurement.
{"material": "amorphous SiO₂/largely crystalline HfO₂ with an oxide layer of 75% W and 25% Sr", "family": "dipole layers between amorphous silica and largely crystalline hafnia", "design": {"dopant": "W", "codopant": "Sr", "share": 25}, "added_cations_1e14_per_cm2": {"Sr": 1.81, "W": 5.44}, "method": "Learned potentials made this structure. NEP89 quenched the two films, and PET-MAD relaxed them, and then, with every mass set to 25 u, melted the middle of the stack at 5000 K, held it at 3200 K for 4.5 ps, cooled it to 1400 K in 9 ps and then to 100 K, and relaxed it. r²SCAN at 500 eV (PAW, Γ point, dipole correction) then relaxed it for up to 12 steps, towards 0.12 eV/Å. Atoms tagged 0 stayed where the potentials put them, and those tagged 2 moved as one body. The undoped stacks' and crystalline oxides' values were calculated beforehand in the DFT code, with the same PAW files. A threshold shift is the vacuum step of a blank, which is the same stack with a layer of HfO₂, less this stack's.", "check_against_measurements": "This method missed its check: for six elements, differences between mean shifts were 0.32 V off, where 0.25 was allowed and predicting no change gives 0.44. That supports a large change's direction, and not its size. The other quantities are unchecked. Measured with Sr alone, in other stacks: the most negative of five caps of unknown dose (Kirsch et al., Applied Physics Letters, 2008), whose shifts were 0.25 to 0.6 V in size (Sivasubramani et al., VLSI Symposium 2007). No measured shift was compared for W.", "limits": "There is no silicon channel, gate metal or fixed charge, and the layer was put at the interface by hand. The potentials have no explicit long-range electrostatics. PET-MAD's energies favour large dipoles more than r²SCAN's do, so it probably exaggerates differences between layers. The slab's free faces can set its gap. The melt's height is fixed by an assumed volume for each oxide, which the added thickness mostly repeats.", "note": "This is one small glass. Its step scatters from glass to glass by 0.6 to 1.2 V, depending on the layer, so only the mean of many is a prediction. A state's shares are as the DFT code divides it among the atoms, and another division would give other shares.", "zero_of_the_shifts": "The blank only adds HfO₂ to HfO₂, which should shift nothing, yet its vacuum step lies 0.26 ± 0.05 V from that of the stack with no layer, for an unknown cause. So the zero of these shifts is unsure by about that much, and those from the blank were mostly more negative than the measured ones.", "threshold_shift_of_all_cells_V": {"mean": -0.501, "standard_error": 0.077, "cells": 128, "mean_from_the_stack_with_no_layer": -0.236}, "r2SCAN": {"vacuum_step_hafnia_less_silica_eV": -1.624, "slab_gap_eV": 2.836, "highest_filled_state_shares": {"O": 0.94, "Si": 0.04, "Hf": 0.0, "W": 0.0, "Sr": 0.01}, "lowest_empty_state_shares": {"O": 0.42, "Si": 0.0, "Hf": 0.03, "W": 0.55, "Sr": 0.0}, "threshold_shift_V": 0.394, "largest_force_left_eV_per_angstrom": 0.222, "dopants": {"Sr": {"effective_coordination_number": 6.19, "oxygen_bond_angstrom": 2.55, "share_of_its_oxygens_on_Si": 0.36, "share_of_its_oxygens_on_Hf": 0.21}, "W": {"effective_coordination_number": 4.45, "oxygen_bond_angstrom": 1.832, "share_of_its_oxygens_on_Si": 0.19, "share_of_its_oxygens_on_Hf": 0.52}}, "Si_O_Si_bridges": 45, "oxygens_on_one_Si": 6, "O_O_bonds": 0}, "structure_from_the_learned_potentials": {"cell_angstrom": [10.5, 10.5, 30.0], "elements": "O Si O O Si Si O O O O O Si O Si O Si O O Si O O O O Si Si O Si O Si O Si O O O Si Si O O Si O O O Si O Si O Si Si Si O O O Si Si O O O Si O O O O O O O Si O O O O O O O O O Hf Hf O O O O O O O O Hf O O O O O O O Hf O O O O O O Hf Hf O O O O Hf O Hf Hf O O O Hf Hf O O O O Hf O O O Hf O Hf O O O Hf Hf Hf O Hf O Hf O Hf Hf Hf Hf O O Hf O O O O O W O W O O O O W Sr O O O Sr W O W W O O O O O O", "tags": "1000001100100110001011011011110010101011100100010011000011100010000010102122111222221221122212122111122111111221111212211121222222222211112211111111111111111111111111111111", "positions_angstrom": [[8.404, 9.412, 9.449], [5.124, 1.172, 6.042], [5.323, 3.706, 8.38], [8.865, 1.651, 5.745], [7.66, 2.62, 6.264], [10.136, 1.412, 6.715], [9.213, 8.39, 13.759], [3.341, 0.321, 10.427], [8.237, 4.099, 6.012], [4.528, 6.225, 8.386], [2.254, 7.332, 11.294], [8.641, 9.618, 7.872], [7.549, 8.554, 5.021], [3.189, 0.938, 11.926], [2.912, 2.544, 11.791], [0.167, 6.698, 8.406], [8.772, 8.165, 7.17], [3.753, 8.69, 8.847], [2.754, 9.912, 9.214], [9.89, 0.076, 7.594], [1.234, 2.592, 9.809], [4.781, 0.926, 12.413], [0.75, 8.021, 7.61], [8.738, 7.217, 12.746], [1.033, 8.12, 10.723], [2.434, 0.303, 7.906], [7.267, 8.727, 10.375], [7.942, 7.754, 11.453], [2.216, 3.511, 10.701], [3.261, 4.298, 9.768], [5.025, 7.752, 8.431], [9.002, 6.321, 5.202], [6.004, 1.816, 10.112], [10.246, 2.674, 7.744], [9.007, 1.802, 11.913], [6.013, 2.256, 8.577], [9.25, 3.694, 16.493], [3.163, 4.462, 6.983], [10.183, 2.799, 9.382], [1.259, 4.509, 11.622], [6.457, 9.894, 11.138], [3.552, 1.296, 5.662], [1.809, 5.321, 6.681], [2.022, 0.247, 12.864], [9.44, 5.14, 6.23], [1.423, 5.681, 8.234], [2.34, 0.419, 6.296], [10.104, 4.576, 11.572], [8.935, 7.883, 5.562], [7.305, 10.165, 7.148], [1.354, 9.367, 9.749], [7.394, 1.548, 12.264], [4.047, 4.688, 8.375], [1.264, 8.144, 6.061], [5.156, 1.198, 7.68], [0.493, 4.634, 5.96], [6.228, 7.876, 9.496], [6.102, 0.93, 11.458], [9.432, 3.324, 12.377], [9.471, 5.82, 7.708], [0.996, 1.225, 5.89], [10.416, 8.448, 5.157], [9.737, 5.989, 12.286], [2.024, 6.709, 5.814], [6.22, 2.295, 5.552], [6.49, 9.203, 6.099], [7.465, 2.416, 7.868], [5.609, 8.139, 6.955], [10.434, 7.169, 9.91], [2.268, 9.375, 5.774], [9.29, 1.745, 10.284], [5.518, 10.246, 5.365], [4.487, 5.044, 24.929], [0.746, 8.758, 17.818], [6.971, 10.293, 23.162], [8.446, 3.294, 24.549], [9.348, 6.666, 20.842], [5.55, 8.546, 21.342], [8.413, 1.27, 16.569], [1.722, 3.29, 23.163], [4.489, 8.542, 24.926], [6.968, 3.294, 23.166], [9.694, 3.302, 22.961], [4.49, 1.543, 24.926], [0.622, 7.117, 19.979], [5.856, 5.044, 23.456], [4.447, 10.295, 22.969], [8.475, 0.151, 19.118], [4.596, 6.237, 13.658], [1.722, 6.79, 23.165], [2.047, 1.538, 24.976], [9.741, 1.546, 24.915], [0.866, 9.665, 20.324], [0.608, 5.041, 23.448], [8.303, 1.558, 21.261], [7.301, 8.545, 24.977], [2.046, 5.038, 24.978], [6.851, 2.952, 15.112], [5.837, 6.643, 19.119], [0.39, 1.63, 21.173], [1.62, 1.906, 19.357], [0.611, 8.539, 23.446], [4.443, 6.796, 22.971], [5.584, 5.11, 21.281], [0.437, 0.906, 18.169], [8.233, 4.907, 21.123], [6.922, 1.503, 19.774], [0.831, 5.512, 17.667], [7.321, 7.204, 17.609], [0.612, 1.54, 23.445], [7.302, 1.542, 24.976], [5.548, 10.471, 19.234], [8.887, 8.545, 21.068], [9.518, 10.405, 20.822], [4.13, 3.361, 20.864], [2.047, 8.542, 24.977], [4.687, 10.147, 16.237], [6.97, 6.793, 23.167], [1.724, 10.291, 23.16], [1.608, 5.205, 19.681], [8.436, 6.318, 19.031], [6.022, 1.761, 17.513], [9.74, 5.046, 24.922], [9.482, 3.26, 20.826], [9.742, 8.542, 24.917], [8.447, 6.792, 24.55], [4.442, 3.299, 22.971], [9.694, 6.794, 22.961], [7.3, 5.043, 24.979], [3.192, 3.289, 24.555], [8.448, 10.292, 24.547], [5.859, 1.543, 23.455], [9.697, 10.294, 22.961], [3.194, 10.29, 24.552], [3.046, 8.51, 20.958], [6.858, 4.854, 19.617], [3.244, 9.774, 18.748], [4.42, 6.884, 20.716], [3.194, 6.789, 24.555], [5.86, 8.544, 23.454], [4.281, 10.16, 20.881], [5.623, 3.206, 19.594], [0.3, 5.021, 21.316], [9.599, 10.284, 17.311], [5.618, 1.401, 21.376], [8.838, 6.481, 16.338], [2.896, 6.927, 19.038], [1.551, 8.465, 14.212], [5.993, 8.733, 13.915], [10.135, 5.263, 16.38], [8.115, 3.095, 19.19], [4.497, 0.517, 17.696], [6.881, 4.518, 17.431], [2.829, 3.586, 19.289], [0.351, 3.503, 19.349], [5.965, 6.893, 16.088], [5.999, 7.041, 14.308], [2.204, 6.255, 13.297], [0.168, 8.854, 11.906], [3.153, 1.442, 20.69], [3.103, 1.597, 17.63], [7.742, 10.48, 14.458], [7.421, 2.896, 16.718], [3.106, 5.252, 21.07], [1.818, 8.505, 19.231], [0.487, 9.672, 13.574], [7.549, 6.369, 13.582], [9.7, 0.692, 12.835], [0.509, 5.311, 14.874], [8.007, 8.931, 17.126], [10.272, 10.206, 15.216], [9.742, 4.273, 9.994]]}, "structure_after_r2SCAN": {"cell_angstrom": [10.5, 10.5, 30.0], "elements": "O Si O O Si Si O O O O O Si O Si O Si O O Si O O O O Si Si O Si O Si O Si O O O Si Si O O Si O O O Si O Si O Si Si Si O O O Si Si O O O Si O O O O O O O Si O O O O O O O O O Hf Hf O O O O O O O O Hf O O O O O O O Hf O O O O O O Hf Hf O O O O Hf O Hf Hf O O O Hf Hf O O O O Hf O O O Hf O Hf O O O Hf Hf Hf O Hf O Hf O Hf Hf Hf Hf O O Hf O O O O O W O W O O O O W Sr O O O Sr W O W W O O O O O O", "tags": "1000001100100110001011011011110010101011100100010011000011100010000010102122111222221221122212122111122111111221111212211121222222222211112211111111111111111111111111111111", "positions_angstrom": [[8.424, 9.402, 9.443], [5.124, 1.172, 6.042], [5.323, 3.706, 8.38], [8.865, 1.651, 5.745], [7.66, 2.62, 6.264], [10.136, 1.412, 6.715], [9.41, 8.451, 13.806], [3.445, 0.339, 10.37], [8.237, 4.099, 6.012], [4.528, 6.225, 8.386], [2.352, 7.355, 11.125], [8.641, 9.618, 7.872], [7.549, 8.554, 5.021], [3.321, 0.943, 11.867], [2.991, 2.535, 11.758], [0.167, 6.698, 8.406], [8.772, 8.165, 7.17], [3.753, 8.69, 8.847], [2.78, 9.925, 9.207], [9.89, 0.076, 7.594], [1.295, 2.585, 9.774], [4.881, 0.957, 12.395], [0.75, 8.021, 7.61], [8.945, 7.31, 12.72], [1.075, 8.122, 10.661], [2.434, 0.303, 7.906], [7.301, 8.716, 10.383], [8.029, 7.792, 11.475], [2.264, 3.49, 10.683], [3.293, 4.323, 9.779], [5.025, 7.752, 8.431], [9.002, 6.321, 5.202], [6.078, 1.826, 10.116], [10.246, 2.674, 7.744], [9.129, 1.792, 11.929], [6.013, 2.256, 8.577], [10.156, 3.812, 16.539], [3.163, 4.462, 6.983], [10.234, 2.805, 9.383], [1.351, 4.499, 11.616], [6.501, 9.898, 11.121], [3.552, 1.296, 5.662], [1.809, 5.321, 6.681], [2.171, 0.189, 12.767], [9.44, 5.14, 6.23], [1.423, 5.681, 8.234], [2.34, 0.419, 6.296], [10.2, 4.588, 11.586], [8.935, 7.883, 5.562], [7.305, 10.165, 7.148], [1.367, 9.432, 9.762], [7.516, 1.53, 12.274], [4.047, 4.688, 8.375], [1.264, 8.144, 6.061], [5.156, 1.198, 7.68], [0.493, 4.634, 5.96], [6.233, 7.873, 9.512], [6.22, 0.937, 11.464], [9.543, 3.324, 12.386], [9.471, 5.82, 7.708], [0.996, 1.225, 5.89], [10.416, 8.448, 5.157], [9.874, 6.019, 12.276], [2.024, 6.709, 5.814], [6.22, 2.295, 5.552], [6.49, 9.203, 6.099], [7.465, 2.416, 7.868], [5.609, 8.139, 6.955], [10.446, 7.18, 9.896], [2.268, 9.375, 5.774], [9.364, 1.748, 10.292], [5.518, 10.246, 5.365], [5.535, 5.204, 24.9], [1.707, 8.865, 17.722], [8.019, 10.453, 23.132], [9.494, 3.454, 24.519], [10.37, 6.826, 20.814], [6.575, 8.707, 21.31], [9.255, 1.45, 16.6], [2.769, 3.45, 23.134], [5.537, 8.702, 24.897], [8.016, 3.454, 23.137], [10.742, 3.462, 22.932], [5.537, 1.703, 24.897], [1.636, 7.289, 19.945], [6.904, 5.204, 23.427], [5.495, 10.455, 22.94], [9.433, 0.299, 19.123], [4.885, 6.391, 14.072], [2.77, 6.95, 23.136], [3.095, 1.698, 24.947], [10.789, 1.705, 24.886], [1.898, 9.869, 20.186], [1.656, 5.201, 23.419], [9.321, 1.719, 21.236], [8.349, 8.704, 24.948], [3.094, 5.198, 24.949], [7.693, 3.144, 15.152], [6.799, 6.781, 19.122], [1.413, 1.784, 21.135], [2.574, 2.034, 19.288], [1.659, 8.699, 23.416], [5.491, 6.956, 22.941], [6.591, 5.285, 21.28], [1.374, 1.06, 18.072], [9.252, 5.066, 21.133], [7.915, 1.665, 19.757], [1.761, 5.643, 17.614], [8.246, 7.298, 17.573], [1.66, 1.7, 23.416], [8.35, 1.702, 24.947], [6.484, 10.671, 19.196], [9.972, 8.714, 21.07], [10.548, 10.574, 20.793], [5.101, 3.524, 20.84], [3.095, 8.701, 24.947], [5.834, 10.498, 16.106], [8.018, 6.953, 23.137], [2.772, 10.451, 23.131], [2.604, 5.35, 19.603], [9.392, 6.502, 19.049], [6.939, 1.999, 17.572], [10.788, 5.206, 24.893], [10.484, 3.426, 20.805], [10.79, 8.702, 24.888], [9.495, 6.952, 24.52], [5.49, 3.459, 22.942], [10.742, 6.954, 22.932], [8.348, 5.203, 24.95], [4.24, 3.449, 24.526], [9.496, 10.452, 24.517], [6.907, 1.703, 23.425], [10.745, 10.454, 22.932], [4.242, 10.449, 24.523], [4.077, 8.703, 20.826], [7.856, 5.021, 19.643], [4.229, 9.843, 18.46], [5.421, 7.048, 20.676], [4.241, 6.949, 24.526], [6.908, 8.704, 23.425], [5.312, 10.324, 20.894], [6.602, 3.385, 19.615], [1.325, 5.18, 21.266], [10.435, 10.47, 17.277], [6.642, 1.548, 21.36], [9.747, 6.597, 16.292], [3.874, 7.064, 18.944], [1.77, 8.351, 14.004], [6.332, 8.859, 13.913], [11.037, 5.366, 16.35], [9.081, 3.273, 19.185], [5.42, 0.656, 17.652], [7.835, 4.759, 17.435], [3.799, 3.719, 19.264], [1.324, 3.638, 19.299], [6.695, 7.229, 16.224], [6.374, 7.216, 14.461], [2.713, 6.222, 13.051], [0.175, 8.75, 11.868], [4.163, 1.558, 20.59], [4.069, 1.777, 17.55], [8.086, 10.561, 14.66], [8.29, 3.092, 16.747], [4.111, 5.42, 21.005], [2.793, 8.641, 19.104], [0.707, 9.615, 13.495], [7.79, 6.44, 13.612], [9.862, 0.684, 12.825], [1.328, 5.303, 14.806], [8.896, 9.057, 17.187], [10.756, 10.23, 15.17], [9.825, 4.284, 10.006]]}, "run_times": ["melt and quench of 2 cells with the learned potential PET-MAD, 64 runs (172 atoms): 2,326 to 5,954 s each on 4 vCPUs (AMD EPYC, Intel Xeon).", "r²SCAN relaxation, 128 runs (172 atoms): 147 to 1,812 s each on 16 vCPUs (AMD EPYC, Intel Xeon).", "HSE06 single point, 4 runs (172 atoms): 486 to 867 s each on 16 vCPUs (AMD EPYC, Intel Xeon)."]}